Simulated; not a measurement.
{"formula": "C14H14ClNO4", "space_group": "P-1", "property": "Bader charges", "method": {"name": "r²SCAN+rVV10, with Bader's analysis of the density", "program": "our DFT code", "known_error": "In our tests on over 100 crystals, our DFT code's and VASP's mean charges of an element differed by 0.01 e in the median, and by about 0.3 e at most, in perchlorates, where our DFT code's match a calculation with all the electrons."}, "notes": ["Sites are numbered by element in the order of the structure's list, and are given only where an element's atoms differ by 0.05 e or more.", "A Bader charge is not an oxidation state: in a salt it's usually smaller, and in an alloy it also counts how the atoms share the space.", "Our own script averages the atoms' charges, and gives any maximum of the density on a bond between two like atoms of a non-metal or metalloid to those atoms."], "caution": "The crystal's structure or ground state is in some doubt; see the notes after the results.", "structure": {"cell": {"a": 7.342, "b": 9.619, "c": 9.588, "alpha": 76.16, "beta": 73.03, "gamma": 86.48}, "sites": [["C", "2i", 0.0183, 0.3962, 0.2825], ["C", "2i", 0.0741, 0.6317, 0.1194], ["C", "2i", 0.1168, 0.4834, 0.1453], ["C", "2i", 0.1164, 0.5485, 0.6108], ["C", "2i", 0.1453, 0.3986, 0.6497], ["C", "2i", 0.1656, 0.7235, 0.9791], ["C", "2i", 0.1814, 0.9526, 0.8155], ["C", "2i", 0.2168, 0.6452, 0.4667], ["C", "2i", 0.2506, 0.4273, 0.0325], ["C", "2i", 0.2753, 0.0298, 0.3817], ["C", "2i", 0.2776, 0.8886, 0.3395], ["C", "2i", 0.2955, 0.6653, 0.8723], ["C", "2i", 0.3395, 0.5183, 0.898], ["C", "2i", 0.3933, 0.2196, 0.9559], ["H", "2i", 0.0478, 0.283, 0.3055], ["H", "2i", 0.1193, 0.0572, 0.8224], ["H", "2i", 0.1363, 0.9096, 0.7347], ["H", "2i", 0.1316, 0.059, 0.4385], ["H", "2i", 0.1924, 0.8889, 0.2628], ["H", "2i", 0.337, 0.9618, 0.7795], ["H", "2i", 0.3297, 0.115, 0.2817], ["H", "2i", 0.3338, 0.2382, 0.8612], ["H", "2i", 0.3635, 0.0253, 0.4567], ["H", "2i", 0.366, 0.733, 0.7642], ["H", "2i", 0.3897, 0.1052, 0.0069], ["H", "2i", 0.4219, 0.8558, 0.2891], ["H", "2i", 0.4437, 0.4796, 0.8101], ["H", "2i", 0.461, 0.7392, 0.0818], ["O", "2i", 0.1156, 0.863, 0.9621], ["O", "2i", 0.1967, 0.783, 0.4767], ["O", "2i", 0.2768, 0.2843, 0.07], ["O", "2i", 0.3042, 0.6094, 0.3529], ["N", "2i", 0.0559, 0.3136, 0.7753], ["Cl", "2i", 0.3153, 0.3144, 0.5274]], "relaxed_in": "r²SCAN+rVV10", "starting_structure": "a measured one from the Crystallography Open Database"}, "values": {"mean_charges_e": {"C": 0.39, "H": 0.06, "O": -1.17, "N": -1.3, "Cl": -0.23}, "charges_of_unlike_sites_e": {"C1": 0.0, "C2": 0.55, "C3": 0.03, "C4": 0.02, "C5": 0.79, "C6": 0.55, "C7": 0.44, "C8": 1.64, "C9": 0.54, "C10": -0.01, "C11": 0.44, "C12": -0.02, "C13": 0.0, "C14": 0.44, "H1": 0.12, "H2": 0.11, "H3": 0.03, "H4": 0.02, "H5": 0.06, "H6": 0.01, "H7": 0.05, "H8": 0.06, "H9": 0.01, "H10": 0.06, "H11": 0.03, "H12": 0.05, "H13": 0.11, "H14": 0.06, "O1": -1.15, "O2": -1.15, "O3": -1.17, "O4": -1.22}, "mean_basin_volumes_Å3": {"C": 8.6, "H": 6.4, "O": 14.6, "N": 14.0, "Cl": 30.0}}, "ground_state": {"method": "r²SCAN+rVV10", "program": "our DFT code", "energy_above_hull_meV_per_atom": 268, "magnetic_order": "none"}, "notes_on_the_results": {"notes": ["The remaining notes are on the crystal's structure and ground state.", "Its volume ends 5% smaller than in the measured structure from which it began. The calculation leaves out thermal and zero-point expansion.", "In our tests on crystals of molecules, so narrow a gap in r²SCAN+rVV10 was typically 25 to 40% narrower than HSE06's, which may itself be too narrow."]}, "run_times": {"this_property": ["Our DFT code, r²SCAN+rVV10 single point with Bader charges (68 atoms, 72 k-points): 47 s on 16 vCPUs (Intel Xeon)."]}}